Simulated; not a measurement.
{"formula": "Bi2CuO4", "space_group": "P4/ncc", "property": "Bader charges", "method": {"name": "r²SCAN, with Bader's analysis of the density", "program": "our DFT code", "known_error": "In our tests on over 100 crystals, our DFT code's and VASP's mean charges of an element differed by 0.01 e in the median, and by about 0.3 e at most, in perchlorates, where our DFT code's match a calculation with all the electrons."}, "notes": ["A Bader charge is not an oxidation state: in a salt it's usually smaller, and in an alloy it also counts how the atoms share the space.", "Our own script averages the atoms' charges, and gives any maximum of the density on a bond between two like atoms of a non-metal or metalloid to those atoms.", "The values leave out spin–orbit coupling.", "The remaining notes are on the crystal's structure and ground state.", "r²SCAN can choose the wrong magnetic order, or give one to a crystal that really has none."], "caution": "The crystal's structure or ground state is in some doubt; see the notes after the results.", "structure": {"origin_choice": 2, "cell": {"a": 8.497, "c": 5.849}, "sites": [["Bi", "8f", 0.0815, 0.9185, 0.25], ["Cu", "4c", 0.25, 0.25, 0.0772], ["O", "16g", 0.0488, 0.1439, 0.0895]], "relaxed_in": "r²SCAN", "starting_structure": "a measured one from the Crystallography Open Database"}, "values": {"mean_charges_e": {"Bi": 1.87, "Cu": 1.1, "O": -1.21}, "mean_basin_volumes_Å3": {"Bi": 21.0, "Cu": 10.6, "O": 13.3}}, "ground_state": {"method": "r²SCAN", "program": "our DFT code", "energy_above_hull_meV_per_atom": 0, "magnetic_order": "antiferromagnetic"}, "notes_on_the_results": {"notes": ["The remaining notes are on the crystal's structure and ground state.", "Without a U, the gap in r²SCAN of a compound with moments on an open d shell can be several times too narrow."]}, "run_times": {"this_property": ["Our DFT code, r²SCAN single point with Bader charges (28 atoms, 90 k-points, spin-polarised): 30 s on 16 vCPUs (AMD EPYC)."]}}